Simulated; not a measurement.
{"formula": "Rb3Ho3ThTe8", "space_group": "R-3m", "property": "relaxed structure and formation energy", "method": {"name": "r²SCAN+rVV10", "program": "our DFT code"}, "notes": ["A learned potential took the relaxation's first steps, and DFT finished it. No distortion of lower symmetry was looked for, except any that an order of spins or orbitals brings, so the crystal may be unstable against one.", "The hull is built from a list of measured and predicted phases of these elements, in the same method. Most of those were relaxed by a learned potential and then loosely by DFT, which in a few left the potential's cell as it was.", "A label such as Te1 counts that element's sites, in the structure's order.", "The formation energy is relative to bcc Rb, hcp Ho (taken without spin, though weak 5d moments would lower that metal by about 20 meV per atom in r²SCAN with 4f frozen), fcc Th and trigonal Te.", "Our list of phases has no other structure of this formula, so none was compared.", "Ho is calculated as trivalent, with its 4f electrons held in the core, so their moment and levels are left out. Its PAW file is pslibrary's, regenerated with an added f projector that was set by agreement with VASP.", "Holding 4f in the core leaves false steps in formation energy from one lanthanide to the next. The energy above the hull mostly cancels these steps. A frozen 4f shell overstates the lanthanides' contraction. In our r²SCAN tests against measured cells, insulators' volumes were typically 2% too large with Pr or Nd and 1 to 2% too small with Dy to Tm, against 0.5% too large with Y, La or Lu.", "Thorium has no stable isotope, so this crystal is radioactive.", "The gap in r²SCAN+rVV10 is typically 20 to 30% too narrow, by our tests."], "structure": {"cell": {"a": 8.874, "c": 25.606}, "sites": [["Rb", "9d", 0.5, 0, 0.5], ["Ho", "9e", 0.5, 0, 0], ["Th", "3a", 0, 0, 0], ["Te", "6c", 0, 0, 0.2668], ["Te", "18h", 0.1627, 0.8373, 0.5988]], "relaxed_in": "r²SCAN+rVV10", "before_relaxation": {"source": "a calculated one from the Alexandria database", "space_group": "R-3m", "cell": {"a": 8.961, "c": 26.111}, "sites": [["Rb", "9d", 0.5, 0, 0.5], ["Ho", "9e", 0.5, 0, 0], ["Th", "3a", 0, 0, 0], ["Te", "6c", 0, 0, 0.2676], ["Te", "18h", 0.1635, 0.8365, 0.6001]]}}, "values": {"formation_energy_eV_per_atom": -1.59, "energy_above_hull_meV_per_atom": 7, "band_gap_eV": 1.59, "gap_is_direct": true, "least_direct_gap_eV": 1.59, "density_g_per_cm3": 5.72, "volume_Å3_per_atom": 38.81, "magnetic_order_without_4f_moments": "none", "dimensions_of_bonding": 3, "is_polar": false, "nearest_neighbours_Å": {"Ho–Te": 3.07, "Th–Te": 3.15, "Rb–Te": 3.62}, "neighbours": {"Rb": "6 Te at 3.62 Å [RbTe₆ octahedron, angles 76 to 104°]", "Ho": "6 Te (4 at 3.07 and 2 at 3.08 Å) [HoTe₆ octahedron]", "Th": "6 Te at 3.15 Å [ThTe₆ octahedron]", "Te1": "3 Ho at 3.08 Å and 3 Rb at 3.62 Å", "Te2": "2 Ho at 3.07 Å, 1 Th at 3.15 Å and 2 Rb at 3.62 Å"}, "lowest_mixture_of_other_formulas": [{"formula": "RbHoTe2", "space_group": "R-3m", "share_of_atoms": 0.8, "formation_energy_eV_per_atom": -1.641, "structure_is_by_analogy": true}, {"formula": "ThTe2", "space_group": "Pnma", "share_of_atoms": 0.2, "formation_energy_eV_per_atom": -1.425, "structure_is_by_analogy": true}], "energy_above_that_mixture_meV_per_atom": 7}, "notes_on_the_results": {"notes": ["Through its 6 Te, Ho shares edges with 4 Ho and 2 Th. Through its 6 Te, Th shares edges with 6 Ho. That count leaves out Rb.", "No moments survive from a start with parallel spins.", "The band gap is direct, at Γ. The calculation leaves out spin–orbit coupling, which may narrow its gap. In our tests on 257 tellurides, it took 0.2 eV off the gap in the median, and up to 0.6.", "A further run with spin–orbit coupling gave no result, since in it the electrons did not reach self-consistency."], "on_the_method": {"known_error": "On compounds with a large volume per atom in our tests, it missed measured formation enthalpies by 0.06 eV per atom and volumes by 1.7% on average. Its competing phases and elements may have used any of our builds. Put on one zero, their energies agreed within 0.13 meV per atom in nine of ten, but about one magnetic run in fifty ended in another state."}}, "run_times": {"relaxation_and_ground_state": ["The learned potential PET-OMat, first guess at the structure, which DFT may not use (15 atoms): 8 s on 4 vCPUs (AMD EPYC).", "Our DFT code, r²SCAN+rVV10 single point (15 atoms, 16 k-points, spin-polarised): 36 s on 4 vCPUs (Intel Xeon).", "Our DFT code, r²SCAN+rVV10 relaxation (15 atoms, 16 k-points, 6 steps): 48 s on 4 vCPUs (Intel Xeon).", "Our DFT code, r²SCAN+rVV10 relaxation (15 atoms, 108 k-points, 2 steps): 16 s on 16 vCPUs (Intel Xeon).", "Our DFT code, r²SCAN+rVV10 single point with band energies (15 atoms, 16 k-points, bands at 26 k-points): 10 s on 16 vCPUs (Intel Xeon).", "Our DFT code, r²SCAN+rVV10 single point with band energies (15 atoms, 16 k-points, bands at 3 k-points): 15 s on 4 vCPUs (Intel Xeon)."]}}